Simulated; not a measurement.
{"formula": "Sn2SbCl7", "space_group": "C2/c", "property": "electric field gradients and quadrupole couplings", "method": {"name": "r²SCAN+rVV10", "program": "dft", "known_error": "In our tests on 74 crystals, 83 quadrupole couplings of various elements lay typically 10% from the measured ones, and within 25% four times in five, though small ones can be far off."}, "notes": ["The gradients are for atoms at rest. Vzz is the tensor's principal value of largest size. A coupling is the size of eQVzz/h, for the isotope's tabulated quadrupole moment Q (Stone, IAEA, INDC(NDS)-0833, 2021). A site's number counts its element's sites in the structure's order.", "Spin–orbit coupling is left out, which can move the gradients at and beside Sn and Sb. In our tests it moved some heavy elements' by next to nothing, and Bi's in Bi₂Se₃ by over half.", "The remaining notes are on the crystal's structure and ground state.", "The gap of a halide in r²SCAN+rVV10 is typically 25 to 35% too narrow, by our tests."], "caution": "The crystal's structure or ground state is in some doubt; see the notes after the results.", "values": {"sites": {"Sn": {"Vzz_1e21_V_per_m2": -21.5, "asymmetry": 0.34}, "Sb": {"Vzz_1e21_V_per_m2": -18.9, "asymmetry": 0.5, "isotope": "121Sb", "quadrupole_coupling_size_MHz": 249, "highest_NQR_line_MHz": 71.5}, "Cl1": {"Vzz_1e21_V_per_m2": 11.3, "asymmetry": 0.7, "Vzz_axis": "at 28° to its shortest bond (to Sn)", "isotope": "35Cl", "quadrupole_coupling_size_MHz": 22.3, "highest_NQR_line_MHz": 12.0}, "Cl2": {"Vzz_1e21_V_per_m2": -11.8, "asymmetry": 0.52, "Vzz_axis": "at 85° to its shortest bond (to Sn)", "isotope": "35Cl", "quadrupole_coupling_size_MHz": 23.3, "highest_NQR_line_MHz": 12.2}, "Cl3": {"Vzz_1e21_V_per_m2": 18.7, "asymmetry": 0.19, "Vzz_axis": "towards a neighbouring Sb", "isotope": "35Cl", "quadrupole_coupling_size_MHz": 36.9, "highest_NQR_line_MHz": 18.6}, "Cl4": {"Vzz_1e21_V_per_m2": 12.2, "asymmetry": 0.64, "Vzz_axis": "towards a neighbouring Sn", "isotope": "35Cl", "quadrupole_coupling_size_MHz": 24.0, "highest_NQR_line_MHz": 12.8}}}, "structure": {"cell": {"a": 16.006, "b": 9.187, "c": 11.007, "beta": 134.24}, "sites": [["Sn", "8f", 0.1231, 0.2066, 0.2017], ["Sb", "4e", 0, 0.7454, 0.25], ["Cl", "4e", 0, 0.3406, 0.25], ["Cl", "8f", 0.0794, 0.1866, 0.6109], ["Cl", "8f", 0.1509, 0.0834, 0.9616], ["Cl", "8f", 0.1416, 0.4343, 0.1046]], "relaxed_in": "r²SCAN+rVV10", "starting_structure": "a calculated one from the Alexandria database"}, "ground_state": {"method": "r²SCAN+rVV10", "program": "dft", "energy_above_hull_meV_per_atom": 64, "magnetic_order": "none"}, "notes_on_the_results": {"notes": ["By Löwdin's projections, Cl2's p orbital along the axis of Vzz holds 1.93 electrons, and the two across it 1.72 each on average; Cl3's p orbital along the axis of Vzz holds 1.56 electrons, and the two across it 1.91 each on average; Cl4's p orbital along the axis of Vzz holds 1.65 electrons, and the two across it 1.90 each on average. These counts move charge from anions to cations, so they compare only between sites with like neighbours, and to about 0.03 electron. In our tests such counts followed large changes of a gradient, but not always those of about 10%.", "The remaining notes are on the crystal's structure and ground state.", "The crystal's relaxation moved far from the starting structure."]}, "run_times": {"this_property": ["r²SCAN+rVV10 single point with electric field gradients (20 atoms, 4×4×4 k-mesh): 21 s on 16 vCPUs (Intel Xeon).", "r²SCAN+rVV10 single point (20 atoms, 4×4×4 k-mesh): 11 s on 16 vCPUs (AMD EPYC).", "Together these used 8.5 vCPU-minutes."]}}